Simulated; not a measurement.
{"formula": "CaIrF5", "space_group": "C2/c", "property": "refractive index and optical absorption", "method": {"name": "r²SCAN by independent particles, moved to HSE06's gap, without excitons, local fields, phonons or spin–orbit coupling", "program": "dft", "known_error": "In our tests on 54 crystals with direct gaps over 1.2 eV, it missed the refractive index measured below the gap by 3% on average, while Abbe numbers were about a quarter too high, and absorption near the edge was often only half the measured."}, "notes": ["If this gap lies between the filled and the empty d levels of Ir, excitations within that shell can absorb light far below it.", "The onsets share the error of HSE06's gap. We have no test on such crystals, and in our tests on nine compounds of Pd, Pt or Ir without moments, none an oxide, fluoride or chloride, HSE06 missed the measured gap by 0.3 eV on average, either way.", "Coordinates of k are in the reciprocal axes of the conventional cell.", "The remaining notes are on the crystal's structure and ground state.", "In our tests on compounds of Rh, Ir, Pd, Pt or Au with oxygen or a halogen, the gap in r²SCAN was typically 30 to 50% narrower than HSE06's, which may itself be too wide.", "With spin–orbit coupling a gap in r²SCAN is usually too narrow, so it needn't be nearer the real one than the gap without."], "caution": "Some of these results are doubtful; see the notes after them.", "values": {"refractive_index_at_long_wavelengths": 1.58, "electronic_permittivity": 2.5, "refractive_index_at_589_nm": 1.6, "refractive_index_at_589_nm_by_polarisation": {"along b": 1.57, "perpendicular to the bc plane": 1.58, "along c": 1.67}, "birefringence_at_long_wavelengths": 0.071, "birefringence_at_589_nm": 0.098, "abbe_number": 34, "onset_of_direct_absorption_at_1_per_μm_eV": 4.04, "onset_above_band_gap_eV": 0.9, "onset_of_direct_absorption_at_10_per_μm_eV": 4.17, "direct_absorption_at_589_nm_per_μm": 0, "efficiency_of_an_ideal_solar_cell_0.5_μm_thick_by_direct_absorption_percent": 0.1}, "structure": {"cell": {"a": 9.143, "b": 6.671, "c": 7.604, "beta": 114.36}, "sites": [["Ca", "4e", 0, 0.4636, 0.25], ["Ir", "4a", 0, 0, 0], ["F", "4e", 0, 0.1018, 0.25], ["F", "8f", 0.01, 0.2995, 0.9721], ["F", "8f", 0.2378, 0.0259, 0.6238]], "relaxed_in": "r²SCAN", "starting_structure": "a calculated one from the Alexandria database"}, "ground_state": {"method": "r²SCAN", "program": "dft", "energy_above_hull_meV_per_atom": 57, "magnetic_order": "none"}, "notes_on_the_results": {"notes": ["Every transition is moved up by 1.63 eV, which makes the least direct gap 3.14 eV, as in HSE06. That is also its band gap.", "The transition across r²SCAN's least direct gap, at the zone-boundary point k = (1, 0, 0), is forbidden or nearly so: its Kane energy 2|p|²/m is under 0.01 eV. No transition at that point up to 3.0 eV higher has a mean Kane energy of 1 eV.", "Direct absorption that is under 1 per μm, but can still matter in a thick piece, begins at the least direct gap of 3.14 eV.", "Some polarisation reaches 1 per μm at 3.98 eV, but from 6.19 to 7.10 eV none does, and only at 7.60 eV do they all. The first polarisation lies at 13° from c and the last nearly perpendicular to the bc plane, 82° apart. In between, the strongest absorption falls back to 0.10 per μm, at 6.32 eV.", "Up to 10 eV, the mean ε₂, smoothed by 0.1 eV, has peaks of 1.1 at 4.3 eV, 1.6 at 8.5 eV and 4.3 at 9.9 eV.", "Sunlight (AM1.5G) offers 1.2 mA/cm² above the band gap of 3.14 eV, of which a film 500 nm thick on a mirror, with no reflection at its front, absorbs 0.1. With only the radiative loss of a perfect absorber with that gap, a film's efficiency would be 0.1%. That is as uncertain as the absorption near the edge.", "The shift exceeds the gap that it corrects, so the strength of the absorption near the edge is uncertain. If p, d or f levels of Ir form a band edge, spin–orbit coupling mixes them, which can brighten a weak or forbidden transition, though not one that parity forbids, and can shrink the spread between polarisations.", "Spin–orbit coupling, which is left out, narrows the least direct gap by 0.09 eV, and may move the onsets by as much.", "A weaker band lies below the main absorption, and the onset at 1 per μm may be either's."]}, "run_times": {"this_property": ["HSE06 single point with band energies (14 atoms, 48 k-points, bands at 5 k-points): 21 s on 16 vCPUs (AMD EPYC).", "r²SCAN single point with independent-particle optics (14 atoms, 75 k-points, 127 bands, k·p interpolation between the k-points): 75 s on 4 vCPUs (AMD EPYC).", "r²SCAN single point with independent-particle optics (14 atoms, 75 k-points, 1 k-point for the optics, 41 empty bands): 19 s on 4 vCPUs (AMD EPYC).", "Together these used 12 vCPU-minutes."]}}